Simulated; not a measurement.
{"formula": "MnI2", "space_group": "P-3m1", "property": "relaxed structure and ground state", "method": {"name": "PBE0", "program": "dft", "in_general": "The crystal is relaxed with density functional theory in a plane-wave PAW code, using PBE0, a hybrid functional with a quarter of exact exchange, with spin. DFT starts from a learned potential's guess (PET-MAD or PET-OMat) where that lies near the starting structure, and from the starting structure too where the guess goes far. A few collinear magnetic orders are tried wherever a moment survives, and the relaxation keeps the starting symmetry unless such an order lowers it. All this is at 0 K, for perfectly ordered crystals, without zero-point energy, spin–orbit coupling, a Hubbard U or long-range dispersion forces. Here r²SCAN relaxes each crystal first and searches its magnetic orders. PBE0 then relaxes it again on a coarser k-mesh, and its energy is corrected to the usual mesh by the change that r²SCAN shows between the two. In HSE06, where we tested it, that leaves an error of about 2 meV per atom in an insulator, and up to 20 in a metal. Where both functionals give a crystal no moments and a gap of over 0.15 eV, and r²SCAN shows that the coarser mesh displaces its structure, that is corrected in the same way.", "caveats": ["Spin–orbit coupling, which is left out, may narrow this gap. In our tests on 207 iodides, pooled over methods from PBE and r²SCAN to hybrids and G₀W₀, it took 0.2 eV off the gap in the median, and up to 0.5."]}, "structure": {"cell": {"a": 4.168, "c": 7.624}, "sites": [["Mn", "1a", 0, 0, 0], ["I", "2d", "1/3", "2/3", 0.2171]], "relaxed_in": "PBE0", "starting_structure": "a calculated one from the Materials Project", "before_relaxation": {"space_group": "P-3m1", "cell": {"a": 4.169, "c": 7.146}, "sites": [["Mn", "1a", 0, 0, 0], ["I", "2d", "1/3", "2/3", 0.2309]]}}, "values": {"volume_Å3_per_atom": 38.24, "density_g_per_cm3": 4.47, "formation_energy_eV_per_atom": -0.962, "band_gap_eV": 4.46, "least_direct_gap_eV": 4.51, "magnetic_order": "antiferromagnetic", "net_spin_moment_μB_per_formula_unit": 0.0, "largest_atomic_spin_moment_μB": 4.63}, "measured": ["Measured at an unlisted temperature: a = 4.160 Å and c = 6.820 Å (Wyckoff, Crystal Structures, volume 1, 1963; COD 9009110). The relaxed volume is 12.2% larger. Only the cell is compared, since that entry's coordinates are uncertain."], "notes_on_the_results": {"notes": ["Relaxed MnI₂: space group P-3m1, 3 atoms in the primitive cell, 38.24 Å³ per atom, 4.47 g/cm³", "Neighbours: Mn has 6 I at 2.92 Å [MnI₆ octahedron]. I has 3 Mn at 2.92 Å.", "The strongest bonds, judged by their lengths, form layers, and the shortest contact between those is I–I at 4.94 Å.", "Formation energy: −0.962 eV per atom, from antiferromagnetic δ-Mn (space group Im-3m, not its usual form) and solid I₂ (space group Cmce).", "Magnetism: antiferromagnetic, with no net moment. Spins are opposed in 2/3 of the Mn–Mn pairs at 4.17 Å. The moments within atomic spheres, whose radii are about 0.4 of each atom's shortest bond and so grow with it, are Mn ±4.63 μB. r²SCAN searched the magnetic orders from six collinear starts, and its best with opposed spins was then relaxed in PBE0, as were parallel spins. In PBE0 it lies 0.7 meV per Mn below them, give or take 12 on these k-meshes, which is too little to rank them. So that difference isn't given as the energy between orders. In r²SCAN itself, the best order with opposed spins lies 2.4 meV per Mn below parallel spins.", "r²SCAN had relaxed the crystal to 35.53 Å³ per atom.", "Band gap (PBE0): 4.46 eV, indirect. The least direct gap is 4.51 eV. That is in the zone of the magnetic cell, which is 4 times as large as the crystal's primitive cell and folds its bands. Spin–orbit coupling, which is left out, may narrow this gap. In our tests on 207 iodides, pooled over methods from PBE and r²SCAN to hybrids and G₀W₀, it took 0.2 eV off the gap in the median, and up to 0.5. On this structure r²SCAN's gap is 2.59 eV, and its least direct gap is 2.63 eV."]}, "run_times": {"this_calculation": ["r²SCAN single point, 13 runs (spin-polarised): from 3 s (3 atoms, 75 k-points, light settings) to 10 s (12 atoms, 48 k-points, light settings) on 4 vCPUs, summing to 81 s.", "r²SCAN single point (12 atoms, 90 k-points, spin-polarised): 7 s on 16 vCPUs (AMD EPYC).", "r²SCAN relaxation, 3 runs (3 atoms, spin-polarised): from 10 s (144 k-points, 7 steps) to 14 s (450 k-points, 3 steps) on 4 vCPUs, summing to 34 s.", "r²SCAN relaxation, 2 runs (spin-polarised): 8 s (6 atoms, 288 k-points, 6 steps) and 23 s (12 atoms, 144 k-points, 4 steps) on 16 vCPUs (Intel Xeon).", "PBE0 single point (12 atoms, 48 k-points, spin-polarised): 86 s on 32 vCPUs (AMD EPYC).", "PBE0 single point (3 atoms, 192 k-points, spin-polarised): 52 s on 16 vCPUs (AMD EPYC).", "PBEsol+U single point, 2 runs (spin-polarised): 3 s (3 atoms, 36 k-points) and 4 s (12 atoms, 6 k-points) on 4 vCPUs (AMD EPYC).", "PBE0 single point (12 atoms, 48 k-points, spin-polarised): 7.7 min on 32 vCPUs (Intel Xeon).", "PBE0 single point (3 atoms, 192 k-points, spin-polarised): 85 s on 16 vCPUs (AMD EPYC).", "PBE0 relaxation (12 atoms, 48 k-points, spin-polarised, 10 steps): 9.1 min on 32 vCPUs (Intel Xeon).", "PBE0 relaxation, 3 runs (spin-polarised): from 28 s (12 atoms, 18 k-points, 2 steps) to 1.7 min (3 atoms, 192 k-points, 8 steps) on 16 vCPUs (AMD EPYC), summing to 2.7 min.", "r²SCAN single point with band energies, 3 runs (12 atoms, 90 k-points, spin-polarised): from 10 s (bands at 33 k-points) to 26 s (bands at 66 k-points) on 16 vCPUs, summing to 52 s.", "PBE0 single point with band energies (12 atoms, 18 k-points, bands at 6 k-points, spin-polarised): 49 s on 16 vCPUs (AMD EPYC).", "Together these used 12 vCPU-hours."]}}